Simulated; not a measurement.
{"property": "formation energy and charge levels of a defect in a 2D semiconductor or insulator", "host": "monolayer MoSe₂ (2H)", "formula": "MoSe2", "defect": "Al on a site of Mo beside a vacancy on a site of Se", "symbol": "Al_Mo–v_Se", "series": ["Atoms on a site of Mo, beside a vacancy on a site of Se, in monolayer MoSe₂, with what is put in changing", "Monolayers with Al on the site of a cation beside a vacancy on the site of an anion, with the host changing"], "method": "Plane-wave PAW DFT in our DFT code, on a free-standing monolayer that repeats only in its plane, with no symmetry and no vibrations. r²SCAN+rVV10 made 80 rough relaxations in a cell of 48 sites at one k-point, from different sites, remade bonds, random moves and net spins, and from the lowest neutral shapes among 120 relaxations in a learned potential. The search had no starts from the learned potential PET-MAD. In 3,051 other cases its starts gave a neutral form over 0.1 eV (4% of a typical gap) below the other first starts' in 1.0%, and such a form of another defect in 2.4%. That test covered only neutral states. r²SCAN+rVV10 relaxed the lowest few at each charge in the main cell of 108 sites at Γ, and HSE06, which has no dispersion here, relaxed the lowest few of those, and each charge's shape at the next. r²SCAN+rVV10 also tried HSE06's lowest. rev-vdW-DF2 relaxed only r²SCAN+rVV10's lowest, or failing that HSE06's. Each of these three functionals has its own lattice, which is held. Forces were brought under 0.025 eV/Å. The charges from −2 to +2 were tried. The screened hybrid is a single point on HSE06's structure. It is r²SCAN with a share of exact exchange that follows the sheet's calculated screening, from 6% at short range to 100% at long range. Spin–orbit coupling is only in the values that name it, which are single points with any moment along the normal. Each listed charge's lowest state in the main cell was tested by our DFT code's search for lower electronic states. A charged cell is corrected to a lone defect by our own form of the dielectric-slab correction (after Komsa and others, Phys. Rev. X 4, 031044), with r²SCAN+rVV10's static polarisabilities and the far atoms' potentials.", "lab_check_and_known_error": "This kind missed its lab check for levels, sites and ionisation energies, and passed it for the type of doping. The levels were measured by tunnelling in Mo and W dichalcogenides on substrates, while these sheets are free, and are themselves uncertain by 0.1 to 0.35 eV. With spin–orbit shifts added, HSE06's one-electron levels missed 21 measured depths by 0.30 eV on average (14% of the gap, against a mark of 10%), mostly by being shallower, and ordered 87% of clearly different pairs rightly. Its charge transition levels missed 12 by 0.29 eV (15%), the screened hybrid's by 0.27 (14%), and both ordered only 55% rightly. HSE06 had the measured type of doping in 24 of 26 cases, and the site, shape or spin in 10 of 14, some of them measured on thicker crystals, and two hosts' ionisation energies missed by 3% on average. Before doubtful measurements were set aside those were 25 of 29, 10 of 15 and, for three hosts, 6%. No formation energy was checked against a measurement. In r²SCAN+rVV10, and mostly in Mo and W dichalcogenides, a cell about twice as large moved formation energies and levels by 0.02 eV on average (under 1% of the mean energy or gap), though a shallow carrier's can move by 0.2. In that functional VASP repeated 49 formation energies to 0.02 eV on average (0.7% of their mean size), and 99 levels to under 0.01 eV (0.3% of the gap). In 59 cases from across this kind, a search with three times the starts found an HSE06 state that was over 0.1 eV lower (4% of a typical gap) at 10 of 195 charges, by up to 0.85 eV, though at none in a Mo or W dichalcogenide.", "definitions": "A defect counts as named while its guests stay near their sites and no other atom leaves its own by most of a bond. Other defects of the same atoms, such as swaps, weren't searched in full. Charge transition levels are thermodynamic, between the lowest shapes and spins found at each charge, and include the weakly screened energy of charging a sheet in vacuum. Of the band gaps, only the screened hybrid's and G₀W₀'s have that energy too, so a level just beyond another method's edge (a negative depth) can be inside a free sheet's gap. The screened hybrid's depths can be a few tenths of an eV too large, as its gap is mostly wider than G₀W₀'s and lacks spin–orbit coupling. A substrate or a dielectric would narrow the gap, and make donors and acceptors shallower. A carrier spreads over the cell if its mean weight on the outer half of the atoms is over 60% of that on all. A charge that is only such a carrier isn't counted, and a method that doesn't hold a charge has no value for its levels. A defect that is positive at mid-gap acts as a donor, and one that is negative as an acceptor, while a neutral one may still be a deep trap. There two charges are given where a level lies within 0.1 eV, and a neutral defect's spread carrier counts as given up. The screening length is 2π times the in-plane polarisability. One-electron levels are Kohn–Sham eigenvalues above that method's valence band, aligned by the far atoms with no charge correction. They're among the ten bands on either side of the last filled one, less those that spread over the cell. Without spin or spin–orbit coupling each holds two electrons. HSE06's solid reservoirs have r²SCAN+rVV10's cells, which are scaled to its own minimum unless they hold layers, chains or molecules. In a limit that is rich in one of the host's elements, the monolayer sets the other's, and no further compound is considered. A method in which the monolayer is unstable against its elements has no such limits. Heights count from the bent sheet, and nearest atoms are in Å from the defect's middle, with z along the normal. Moments are Hirshfeld's. A small v is a vacancy.", "notes": ["Al_Mo–v_Se(+1) has opposed moments in HSE06, which favours them, so it may be a broken-symmetry stand-in for the true spin state. Its largest moment is 0.7 μB there, and 0.6 in r²SCAN+rVV10.", "Al_Mo–v_Se(-1) has opposed moments in HSE06, which favours them, so it may be a broken-symmetry stand-in for the true spin state. Its largest moment is 0.4 μB there, and 0.0 in r²SCAN+rVV10.", "Al_Mo–v_Se(-2) has opposed moments in HSE06, which favours them, so it may be a broken-symmetry stand-in for the true spin state. Its largest moment is 1.1 μB there, and 0.4 in r²SCAN+rVV10.", "In r²SCAN+rVV10 the level to the charge +2 lies well inside the valence band, and isn't listed.", "In the screened hybrid the charge -2 is stable over less than 0.15 eV, which is within the method's error."], "host_values": {"lattice_constants_Å": {"HSE06": [3.281], "r²SCAN+rVV10": [3.304], "rev-vdW-DF2": [3.304]}, "bonds_in_HSE06_Å": {"Mo–Se": [2.51]}, "band_gap_eV": {"HSE06": 1.98, "screened hybrid": 2.44, "r²SCAN+rVV10": 1.57, "rev-vdW-DF2": 1.49, "r²SCAN+rVV10 with spin–orbit coupling": 1.46, "G₀W₀ from r²SCAN, on HSE06's structure": 2.18}, "valence_band_from_the_vacuum_eV": {"HSE06": -5.72, "screened hybrid": -5.99, "r²SCAN+rVV10": -5.58, "rev-vdW-DF2": -5.53, "r²SCAN+rVV10 with spin–orbit coupling": -5.48}, "static_screening_length_in_r²SCAN+rVV10_Å": 49.5, "carriers_trapped_by_the_perfect_sheet": {"about": "In the same cells and methods, the sheet with no defect was searched for a pair of holes or of electrons that traps itself, from joined atoms and broken bonds, and in HSE06 for a single carrier, from a few distortions. A positive depth means that they are lower trapped than in the band, and a negative one that the state is metastable. No barrier to trapping was calculated, and none of this was checked against a measurement.", "states": [{"carriers": "an electron", "structure_in_HSE06": "No bond is made or broken. The largest moment is 0.53 μB, on Mo.", "transition": "(0/-1)", "below_the_conduction_band_eV": {"HSE06": -0.29, "screened hybrid": -0.07}}]}, "formation_energy_eV_per_formula_unit": {"HSE06": -2.31, "r²SCAN+rVV10": -2.05, "rev-vdW-DF2": -1.85}}, "formation_energy_when_neutral_eV": {"from fcc Al, bcc Mo and solid Se (P3_121)": {"HSE06": 4.43, "r²SCAN+rVV10": 4.25, "rev-vdW-DF2": 4.17}, "on the two limits": "They are lower bounds, since a guest's own compounds with the host's elements may form first, which can raise them by several eV.", "Mo-rich, with Al from fcc Al": {"HSE06": 3.27, "r²SCAN+rVV10": 3.23, "rev-vdW-DF2": 3.25}, "Se-rich, with Al from fcc Al": {"HSE06": 2.12, "r²SCAN+rVV10": 2.2, "rev-vdW-DF2": 2.32}}, "energy_to_part_it_into_its_two_neutral_defects_eV": {"HSE06": 1.31, "r²SCAN+rVV10": 1.3, "rev-vdW-DF2": 1.29}, "charge_with_the_Fermi_level_at_mid_gap": {"HSE06": "0 or -1", "screened hybrid": "0 or -1", "r²SCAN+rVV10": "0 or -1", "rev-vdW-DF2": "0 or -1"}, "charges_stable_within_the_gap": {"HSE06": [1, 0, -1], "screened hybrid": [1, 0, -1, -2]}, "charge_transition_levels": [{"transition": "(+1/0)", "from_the_vacuum_eV": {"HSE06": -5.49, "screened hybrid": -5.52, "r²SCAN+rVV10": -5.55, "rev-vdW-DF2": -5.55, "r²SCAN+rVV10 with spin–orbit coupling": -5.53}, "above_the_valence_band_eV": {"HSE06": 0.23, "screened hybrid": 0.47, "r²SCAN+rVV10": 0.03, "rev-vdW-DF2": -0.02, "r²SCAN+rVV10 with spin–orbit coupling": -0.05}, "below_the_conduction_band_eV": {"HSE06": 1.75, "screened hybrid": 1.97, "r²SCAN+rVV10": 1.54, "rev-vdW-DF2": 1.51, "r²SCAN+rVV10 with spin–orbit coupling": 1.51}}, {"transition": "(0/-1)", "from_the_vacuum_eV": {"HSE06": -4.73, "screened hybrid": -4.7, "r²SCAN+rVV10": -4.7, "rev-vdW-DF2": -4.73, "r²SCAN+rVV10 with spin–orbit coupling": -4.69}, "above_the_valence_band_eV": {"HSE06": 0.99, "screened hybrid": 1.28, "r²SCAN+rVV10": 0.88, "rev-vdW-DF2": 0.8, "r²SCAN+rVV10 with spin–orbit coupling": 0.79}, "below_the_conduction_band_eV": {"HSE06": 0.99, "screened hybrid": 1.15, "r²SCAN+rVV10": 0.69, "rev-vdW-DF2": 0.69, "r²SCAN+rVV10 with spin–orbit coupling": 0.67}}, {"transition": "(-1/-2)", "caution": "Some of these results are doubtful; see the notes after them.", "from_the_vacuum_eV": {"HSE06": -3.68, "screened hybrid": -3.66, "r²SCAN+rVV10": -3.68, "rev-vdW-DF2": -3.69, "r²SCAN+rVV10 with spin–orbit coupling": -3.68}, "above_the_valence_band_eV": {"HSE06": 2.05, "screened hybrid": 2.32, "r²SCAN+rVV10": 1.9, "rev-vdW-DF2": 1.85, "r²SCAN+rVV10 with spin–orbit coupling": 1.8}, "below_the_conduction_band_eV": {"HSE06": -0.07, "screened hybrid": 0.11, "r²SCAN+rVV10": -0.33, "rev-vdW-DF2": -0.35, "r²SCAN+rVV10 with spin–orbit coupling": -0.34}, "notes_on_the_results": {"caution": ["In the screened hybrid the perfect sheet's own level for trapped electrons is deeper than this one or within 0.2 eV of it, so in this step the defect holds them little better, if at all."]}}], "agreement_of_the_methods": "HSE06, r²SCAN+rVV10 and rev-vdW-DF2 agree on the sign of the formation energy from the elements, and span 0.26 eV, or 6% of the largest. HSE06, screened hybrid, r²SCAN+rVV10 and rev-vdW-DF2 agree on its charge at mid-gap, though a level lies close to there. From the vacuum, the 4 functionals' (+1/0) levels span 0.06 eV, or 3% of HSE06's gap. From the vacuum, the 4 functionals' (0/-1) levels span 0.03 eV, or 2% of HSE06's gap. From the vacuum, the 4 functionals' (-1/-2) levels span 0.03 eV, or 2% of HSE06's gap.", "states": [{"charge": 1, "method": "HSE06", "net_spin_μB": 0, "structure": "One Al lies 0.23 Å along the normal and 0.58 Å sideways from a site of Mo, with 5 Se at 2.42 (×2), 2.45 (×2) and 2.58 Å and 2 Mo at 2.86 Å. A site of Se is empty, and around it Mo–Mo is 3.37 Å, against 3.28 Å in the perfect sheet. The two sites are 2.52 Å apart.", "largest_moments_μB": ["Mo 0.73", "Mo -0.73", "Mo -0.11", "Mo 0.11"], "Bader_charges_e": ["Al +2.19"], "one_electron_levels_in_the_gap_eV": {"HSE06": ["0.86: up, empty, 67% on Mo, 32% on Se", "1.01: up, empty, 66% on Mo, 30% on Se", "1.60: up, empty, 71% on Mo, 29% on Se", "1.86: up, empty, 64% on Mo, 35% on Se", "0.86: down, empty, 67% on Mo, 32% on Se", "1.01: down, empty, 66% on Mo, 30% on Se", "1.60: down, empty, 71% on Mo, 29% on Se", "1.86: down, empty, 64% on Mo, 35% on Se"], "r²SCAN+rVV10 with spin–orbit coupling": ["0.37 (×2): empty", "0.57 (×2): empty", "1.00 (×2): empty", "1.32 (×2): empty"]}, "charge_correction_eV": 0.71, "nearest_atoms": ["Al 0.00 -1.24 -0.29", "Se 0.00 1.13 -1.31", "Se 1.64 -1.54 1.50", "Se -1.64 -1.54 1.50", "Se 1.80 -1.68 -1.84", "Se -1.80 -1.68 -1.84", "Mo -1.69 2.37 -0.08", "Mo 1.69 2.37 -0.08", "Mo 1.63 -3.57 -0.09", "Mo -1.63 -3.57 -0.09", "Se 3.22 1.24 1.57", "Se -3.22 1.24 1.57", "Se -1.63 4.10 1.68", "Se 1.63 4.10 1.68", "Mo 3.37 -0.69 -0.09", "Mo -3.37 -0.69 -0.09", "Se 0.00 -4.52 -1.73", "Se 0.00 -4.45 1.60"], "next_states_found": [{"higher_by_eV": {"HSE06": 0.06}, "net_spin_μB": 2, "structure": "One Al lies 0.21 Å along the normal and 0.59 Å sideways from a site of Mo, with 5 Se at 2.42 (×2), 2.45 (×2) and 2.59 Å and 2 Mo at 2.85 Å. A site of Se is empty, and around it Mo–Mo is 3.42 Å, against 3.28 Å in the perfect sheet. The two sites are 2.51 Å apart."}, {"higher_by_eV": {"HSE06": 0.25}, "net_spin_μB": 4, "structure": "One Al lies 0.25 Å along the normal and 0.35 Å sideways from a site of Mo, with 5 Se at 2.44 (×2) and 2.48 (×3) Å and 2 Mo at 3.09 Å. A site of Se is empty, and around it Mo–Mo is 3.38 Å, against 3.28 Å in the perfect sheet. The two sites are 2.51 Å apart."}]}, {"charge": 0, "method": "HSE06", "net_spin_μB": 1, "structure": "One Al lies 0.21 Å along the normal and 0.57 Å sideways from a site of Mo, with 5 Se at 2.42 (×2), 2.43, 2.45 and 2.55 Å and 2 Mo at 2.88 Å. A site of Se is empty, and around it Mo–Mo is 3.36 Å, against 3.28 Å in the perfect sheet. The two sites are 2.51 Å apart.", "largest_moments_μB": ["Mo 0.64", "Mo 0.34", "Mo -0.20", "Mo 0.13", "Mo 0.08"], "Bader_charges_e": ["Al +2.21"], "one_electron_levels_in_the_gap_eV": {"HSE06": ["0.23: up, filled, 68% on Mo, 30% on Se", "1.14: up, empty, 65% on Mo, 32% on Se", "1.76: up, empty, 73% on Mo, 26% on Se", "1.91: up, empty, 64% on Mo, 36% on Se", "0.04: down, filled, 69% on Mo, 30% on Se", "0.10: down, filled, 65% on Mo, 31% on Se", "1.03: down, empty, 68% on Mo, 31% on Se", "1.31: down, empty, 67% on Mo, 29% on Se", "1.70: down, empty, 72% on Mo, 27% on Se"], "r²SCAN+rVV10 with spin–orbit coupling": ["0.09: filled", "0.15: filled", "0.57: empty", "0.73: empty", "0.79: empty", "1.11: empty", "1.14: empty", "1.41: empty"]}, "nearest_atoms": ["Al 0.00 -1.23 -0.27", "Se 0.01 1.10 -1.33", "Se 1.62 -1.52 1.50", "Se 1.78 -1.68 -1.83", "Se -1.66 -1.56 1.50", "Se -1.80 -1.70 -1.83", "Mo -1.65 2.34 -0.09", "Mo 1.70 2.31 -0.09", "Mo 1.65 -3.57 -0.08", "Mo -1.65 -3.58 -0.08", "Se -3.21 1.22 1.56", "Se 3.24 1.24 1.58", "Se -1.61 4.08 1.67", "Se 1.63 4.08 1.65", "Mo 3.37 -0.65 -0.10", "Mo -3.37 -0.70 -0.10", "Se 0.01 -4.51 -1.72", "Se 0.00 -4.45 1.60"], "next_states_found": [{"higher_by_eV": {"HSE06": 0.14}, "net_spin_μB": 3, "structure": "One Al lies 0.25 Å along the normal and 0.48 Å sideways from a site of Mo, with 5 Se at 2.42 (×2), 2.46 (×2) and 2.53 Å and 2 Mo at 2.94 Å. A site of Se is empty, and around it Mo–Mo is 3.36 Å, against 3.28 Å in the perfect sheet. The two sites are 2.52 Å apart."}]}, {"charge": -1, "method": "HSE06", "net_spin_μB": 0, "structure": "One Al lies 0.20 Å along the normal and 0.54 Å sideways from a site of Mo, with 5 Se at 2.42 (×4) and 2.55 Å and 2 Mo at 2.90 Å. A site of Se is empty, and around it Mo–Mo is 3.40 Å, against 3.28 Å in the perfect sheet. The two sites are 2.52 Å apart.", "largest_moments_μB": ["Mo 0.44", "Mo -0.44", "Mo -0.39", "Mo 0.39", "Mo 0.08", "Mo -0.08", "Mo -0.05"], "Bader_charges_e": ["Al +2.22"], "one_electron_levels_in_the_gap_eV": {"HSE06": ["0.04: up, filled, 69% on Mo, 30% on Se", "0.21: up, filled, 62% on Mo, 33% on Se, 5% on Al", "0.37: up, filled, 66% on Mo, 32% on Se", "1.44: up, empty, 67% on Mo, 30% on Se", "1.88: up, empty, 74% on Mo, 26% on Se", "0.04: down, filled, 69% on Mo, 30% on Se", "0.21: down, filled, 62% on Mo, 33% on Se, 5% on Al", "0.37: down, filled, 66% on Mo, 32% on Se", "1.45: down, empty, 67% on Mo, 30% on Se", "1.88: down, empty, 74% on Mo, 26% on Se"], "r²SCAN+rVV10 with spin–orbit coupling": ["0.09 (×2): filled", "0.18 (×2): filled", "0.40 (×2): filled", "0.92 (×2): empty", "1.21 (×2): empty"]}, "charge_correction_eV": 0.72, "nearest_atoms": ["Al 0.00 -1.22 -0.26", "Se 0.00 1.09 -1.37", "Se 1.64 -1.55 1.50", "Se -1.64 -1.55 1.50", "Se 1.78 -1.70 -1.82", "Se -1.78 -1.70 -1.82", "Mo 1.70 2.27 -0.09", "Mo -1.70 2.27 -0.10", "Mo -1.67 -3.58 -0.07", "Mo 1.67 -3.58 -0.07", "Se 3.24 1.22 1.58", "Se -3.24 1.22 1.58", "Se -1.62 4.05 1.65", "Se 1.62 4.05 1.65", "Mo 3.38 -0.67 -0.10", "Mo -3.38 -0.67 -0.10", "Se 0.00 -4.51 -1.70", "Se 0.00 -4.45 1.59"], "next_states_found": [{"higher_by_eV": {"HSE06": 0.08}, "net_spin_μB": 2, "structure": "One Al lies 0.23 Å along the normal and 0.49 Å sideways from a site of Mo, with 5 Se at 2.41, 2.43 (×2), 2.46 and 2.51 Å and 2 Mo at 2.93 and 2.95 Å. A site of Se is empty, and around it Mo–Mo is 3.43 Å, against 3.28 Å in the perfect sheet. The two sites are 2.51 Å apart. Its moments are opposed (a broken-symmetry state), so this isn't a true gap between multiplets."}, {"higher_by_eV": {"HSE06": 0.24}, "net_spin_μB": 4, "structure": "One Al lies 0.22 Å along the normal and 0.45 Å sideways from a site of Mo, with 5 Se at 2.43 (×2), 2.46 (×2) and 2.49 Å and 2 Mo at 2.97 Å. A site of Se is empty, and around it Mo–Mo is 3.57 Å, against 3.28 Å in the perfect sheet. The two sites are 2.51 Å apart."}]}, {"charge": -2, "method": "HSE06", "net_spin_μB": 1, "structure": "One Al lies 0.21 Å along the normal and 0.47 Å sideways from a site of Mo, with 5 Se at 2.43 (×3), 2.44 and 2.49 Å and 2 Mo at 2.96 Å. A site of Se is empty, and around it Mo–Mo is 3.45 Å, against 3.28 Å in the perfect sheet. The two sites are 2.51 Å apart.", "largest_moments_μB": ["Mo 1.14", "Mo 0.50", "Mo -0.48", "Mo -0.41", "Mo 0.10", "Mo -0.10", "Mo 0.08"], "Bader_charges_e": ["Al +2.23"], "one_electron_levels_in_the_gap_eV": {"HSE06": ["0.18: up, filled, 69% on Mo, 30% on Se", "0.34: up, filled, 61% on Mo, 34% on Se, 5% on Al", "0.47: up, filled, 65% on Mo, 33% on Se", "0.72: up, filled, 64% on Mo, 34% on Se", "1.94: up, empty, 72% on Mo, 27% on Se", "0.19: down, filled, 68% on Mo, 32% on Se", "0.33: down, filled, 61% on Mo, 34% on Se", "0.67: down, filled, 66% on Mo, 32% on Se", "1.60: down, empty, 67% on Mo, 30% on Se"], "r²SCAN+rVV10 with spin–orbit coupling": ["0.16: filled", "0.28: filled", "0.32: filled", "0.37: filled", "0.53: filled", "0.62: filled", "0.76: filled", "1.24: empty", "1.29: empty"]}, "charge_correction_eV": 2.89, "nearest_atoms": ["Al 0.00 -1.18 -0.28", "Se 0.02 1.06 -1.37", "Se 1.62 -1.57 1.49", "Se -1.64 -1.59 1.49", "Se 1.78 -1.72 -1.82", "Se -1.79 -1.74 -1.82", "Mo -1.68 2.22 -0.09", "Mo 1.77 2.27 -0.10", "Mo 1.68 -3.61 -0.07", "Mo -1.68 -3.62 -0.08", "Se -3.23 1.18 1.57", "Se -1.60 4.01 1.64", "Se 3.26 1.16 1.59", "Se 1.64 4.02 1.64", "Mo 3.39 -0.69 -0.10", "Mo -3.40 -0.72 -0.10", "Se 0.01 -4.53 -1.70", "Se 0.00 -4.47 1.59"], "next_states_found": [{"higher_by_eV": {"HSE06": 0.12}, "net_spin_μB": 3, "structure": "One Al lies 0.21 Å along the normal and 0.43 Å sideways from a site of Mo, with 5 Se at 2.42 (×2), 2.45 (×2) and 2.46 Å and 2 Mo at 2.99 Å. A site of Se is empty, and around it Mo–Mo is 3.60 Å, against 3.28 Å in the perfect sheet. The two sites are 2.51 Å apart. Its moments are opposed (a broken-symmetry state), so this isn't a true gap between multiplets."}]}], "lowest_neutral_shapes_of_the_search": [{"method": "r²SCAN+rVV10, roughly, in the small cell", "above_the_lowest_eV": 0.0, "net_spin_μB": 1, "structure": "One Al lies 0.18 Å along the normal and 0.61 Å sideways from a site of Mo, with 5 Se at 2.43 (×3), 2.44 and 2.52 Å and 2 Mo at 2.84 and 2.86 Å. A site of Se is empty, and around it Mo–Mo is 3.41 Å, against 3.30 Å in the perfect sheet. The two sites are 2.53 Å apart."}, {"method": "r²SCAN+rVV10, roughly, in the small cell", "above_the_lowest_eV": 0.59, "net_spin_μB": 5, "structure": "One Al lies 0.18 Å along the normal and 0.34 Å sideways from a site of Mo, with 5 Se at 2.43, 2.46 (×2) and 2.47 (×2) Å and 2 Mo at 3.10 Å. A site of Se is empty, and around it Mo–Mo is 3.60 Å, against 3.30 Å in the perfect sheet. The two sites are 2.52 Å apart."}], "run_times": ["r²SCAN+rVV10 single point in our DFT code (48 atoms): 16 s on 4 vCPUs (AMD EPYC).", "r²SCAN+rVV10 rough relaxations of the search, up to eight in turn, in our DFT code, 24 runs (47 atoms): 67 to 2,870 s each on 4 vCPUs (AMD EPYC 9755).", "relaxations with a learned potential, and not DFT (47 atoms): 5 s on one shared H100.", "r²SCAN+rVV10 single point in our DFT code, 6 runs (107 to 108 atoms): 37 to 328 s each on 16 vCPUs (AMD EPYC, AMD EPYC 9755).", "r²SCAN+rVV10 relaxation in our DFT code, 16 runs (107 atoms): 125 to 358 s each on 16 vCPUs (AMD EPYC 9755, Intel Xeon 6975P-C).", "HSE06 single point in our DFT code (108 atoms): 18 s on one H200.", "HSE06 relaxation in our DFT code, 14 runs (107 atoms): 15 to 45 s each on one H100.", "HSE06 search for a lower electronic state in our DFT code, 4 runs (107 atoms): 47 to 59 s each on one H100.", "r²SCAN+rVV10 search for a lower electronic state in our DFT code, 5 runs (107 atoms): 485 to 1,317 s each on 16 vCPUs (AMD EPYC 9755).", "screened hybrid single point in our DFT code (108 atoms): 23 s on one H200.", "screened hybrid single point with a search for a lower electronic state in our DFT code, 4 runs (107 atoms): 125 to 175 s each on one H100.", "rev-vdW-DF2 single point in our DFT code (108 atoms): 30 s on 16 vCPUs (AMD EPYC).", "rev-vdW-DF2 relaxation with a search for a lower electronic state in our DFT code, 4 runs (107 atoms): 144 to 380 s each on 16 vCPUs (AMD EPYC 9755).", "r²SCAN+rVV10 spin–orbit single point in our DFT code (108 atoms): 14 s on one H200.", "r²SCAN+rVV10 spin–orbit single point with a search for a lower electronic state in our DFT code, 4 runs (107 atoms): 24 to 64 s each on one H100."]}